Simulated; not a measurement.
{"formula": "Bi3Te2Se", "space_group": "P-3m1", "property": "electric field gradients and quadrupole couplings", "method": {"name": "r²SCAN+rVV10", "program": "dft", "known_error": "These runs use's own PAW data, which differ from the ground state's."}, "notes": ["Spin–orbit coupling is left out, which can move the gradients at and beside Bi and Te. In our tests it moved some heavy elements' by next to nothing, and Bi's in Bi₂Se₃ by over half."], "caution": "Some of these results are doubtful; see the notes after them.", "structure": {"cell": {"a": 4.354, "c": 24.275}, "sites": [["Bi", "2c", 0, 0, 0.112], ["Bi", "2d", "1/3", "2/3", 0.2816], ["Bi", "2d", "1/3", "2/3", 0.5347], ["Te", "2c", 0, 0, 0.3538], ["Te", "2d", "1/3", "2/3", 0.8026], ["Se", "2d", "1/3", "2/3", 0.0535]], "relaxed_in": "r²SCAN+rVV10", "starting_structure": "a calculated one from the Open Quantum Materials Database"}, "values": {"sites": {"Bi1": {"Vzz_1e21_V_per_m2": -0.67, "asymmetry": 0.0, "Vzz_axis": "along c", "isotope": "209Bi", "quadrupole_coupling_size_MHz": 6.8, "highest_NQR_line_MHz": 1.13}, "Bi2": {"Vzz_1e21_V_per_m2": 5.51, "asymmetry": 0.0, "Vzz_axis": "along c", "isotope": "209Bi", "quadrupole_coupling_size_MHz": 56.2, "highest_NQR_line_MHz": 9.37}, "Bi3": {"Vzz_1e21_V_per_m2": 2.54, "asymmetry": 0.0, "Vzz_axis": "along c", "isotope": "209Bi", "quadrupole_coupling_size_MHz": 25.9, "highest_NQR_line_MHz": 4.31}, "Te1": {"Vzz_1e21_V_per_m2": 1.03, "asymmetry": 0.0}, "Te2": {"Vzz_1e21_V_per_m2": 10.8, "asymmetry": 0.0}, "Se": {"Vzz_1e21_V_per_m2": -9.71, "asymmetry": 0.0}}}, "ground_state": {"method": "r²SCAN+rVV10", "program": "dft", "energy_above_hull_meV_per_atom": 32, "magnetic_order": "none"}, "notes_on_the_results": {"notes": ["The gradients are for atoms at rest. Vzz is the tensor's principal value of largest size. A coupling is the size of eQVzz/h, for the isotope's tabulated quadrupole moment Q (Stone, IAEA, INDC(NDS)-0833, 2021, and for Bi arXiv:2503.19488). A site's number counts its element's sites in the structure's order.", "At Bi1, a coarser mesh of k-points changes the gradient by 22%.", "At Bi2, a coarser mesh of k-points changes the gradient by 7%.", "At Bi3, a coarser mesh of k-points changes the gradient by 14%.", "By Löwdin's projections in the DFT code, Bi1's p orbital along the axis of Vzz holds 0.82 electrons, and the two across it 0.81 each on average; Bi2's p orbital along the axis of Vzz holds 0.86 electrons, and the two across it 0.89 each on average; Bi3's p orbital along the axis of Vzz holds 1.05 electrons, and the two across it 1.02 each on average. These counts move charge from anions to cations, so they compare only between sites with like neighbours, and to about 0.03 electron. In our tests an imbalance of under 0.2 electron followed the gradient poorly.", "At Te1, Te2 and Se, a coarser mesh of k-points may change the gradient by up to a quarter, or by 0.04 × 10²¹ V/m² where it is small.", "The remaining notes are on the crystal's structure and ground state.", "Another structure of this formula, one from OQMD in space group P-3m1 too but with its atoms arranged differently, lies 31 meV per atom below the crystal.", "The ground state's bands, in r²SCAN+rVV10, touch or overlap only slightly, and that functional can close a real gap.", "Spin–orbit coupling takes the ground state's density of states at the Fermi level from 0.03 to 0.08 per eV per atom."]}, "run_times": {"this_property": ["r²SCAN+rVV10 single point with electric field gradients (12 atoms, 576 k-points): 45 s on 4 vCPUs (Intel Xeon).", "r²SCAN+rVV10 single point with electric field gradients on a coarser k-mesh as a check (12 atoms, 288 k-points): 48 s on 4 vCPUs (Intel Xeon).", "r²SCAN+rVV10 single point (12 atoms, 144 k-points): 41 s on 4 vCPUs (AMD EPYC).", "Together these used 8.9 vCPU-minutes."]}}